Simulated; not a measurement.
{"formula": "K3CaMg2F9", "space_group": "P-3m1", "property": "orbital make-up of the electronic states", "method": {"name": "r²SCAN, with Löwdin's projections of the states", "program": "our DFT code", "known_error": "In our tests on 61 crystals, our DFT code and VASP agreed within 0.05 eV on a centre and 1 point on a share nine times in ten, but another choice of orbitals often changes a share by 10 to 60% of itself, and typically moves a centre by 0.1 eV, or by 0.3 for an early metal's d and 0.7 for a metal's p."}, "notes": ["Our DFT code projects the states on free atoms' orbitals, made orthogonal by Löwdin's method, and our own script averages over energy, so counts and shares are approximate.", "A shell's centre is the mean energy of the middle 80% of its filled states, over all its element's atoms, and its marks are the means around their 10% and 90% points. Its count includes its share of the bonds, so a formally empty shell has one too.", "What a shell has below the lowest energy that is counted, as in the 2s bands of N, O and F, is left out, so its count can be short.", "Energies are from the valence-band top, and states are counted down to −12 eV, or −17 for K 3p. A shell may have gaps between its marks, so its centre is a mean and needn't be a level. Weight in a distant band can pull a mark far out, and the centre too.", "The shares of the highest filled and the lowest empty state are means over any states that are degenerate with them. Those within 0.3 eV can differ, since a flatter band nearby can outweigh that state.", "The empty d shell of Ca is projected on for the shares, and not for the counts.", "The d shell of Ca is wide enough to take in part of the neighbours' states, so its weight in the filled states can be too high.", "The remaining notes are on the crystal's structure and ground state.", "The gap of a halide in r²SCAN is typically 25 to 35% too narrow, by our tests."], "caution": "Some of these results are doubtful; see the notes after them.", "structure": {"cell": {"a": 5.808, "c": 7.172}, "sites": [["K", "1a", 0, 0, 0], ["K", "2d", "1/3", "2/3", 0.326], ["Ca", "1b", 0, 0, 0.5], ["Mg", "2d", "1/3", "2/3", 0.8453], ["F", "3e", 0.5, 0, 0], ["F", "6i", 0.1753, 0.8247, 0.6832]], "relaxed_in": "r²SCAN", "starting_structure": "a calculated one from the Alexandria database"}, "values": {"filled_shells": {"K 3p": {"electrons_per_atom": 6.0, "centre_eV": -9.63, "lower_mark_eV": -9.7, "upper_mark_eV": -9.5}, "F 2p": {"electrons_per_atom": 5.8, "centre_eV": -1.06, "lower_mark_eV": -2.2, "upper_mark_eV": -0.3}}, "shares_within_0.3_eV_of_the_valence_band_top_percent": {"F 2p": 99, "the rest": 1}, "shares_within_0.3_eV_of_the_conduction_band_bottom_percent": {"F 2p": 1, "the rest": 98}, "shares_of_the_highest_filled_state_percent": {"F 2p": 100}, "shares_of_the_lowest_empty_state_percent": {"the rest": 100}}, "ground_state": {"method": "r²SCAN", "program": "our DFT code", "energy_above_hull_meV_per_atom": 14, "magnetic_order": "none"}, "notes_on_the_results": {"notes": ["The highest energy at which K 3p holds most of the states is −9.39 eV, and the next band begins 6.10 eV above that.", "The rest of the states lies in shells that aren't named, such as most elements' outer s, or in no orbital, as between the atoms. At the conduction-band bottom it is so large that the named shells are a poor description. Most metals' empty p shells aren't projected on, so their neighbours' counts and shares take in part of that weight."]}, "run_times": {"this_property": ["Our DFT code, r²SCAN single point with density of states, 2 runs (15 atoms, 100 k-points, 968-point k-mesh for the density of states): 14 to 18 s each on 16 vCPUs (Intel Xeon).", "Of these, the runs added for the analysis of the shells (methods run: r²SCAN) used 3.7 vCPU-minutes.", "Of these, the runs added for the analysis of the band edges (methods run: r²SCAN) used 4.8 vCPU-minutes.", "A calculation may also rest on runs that weren't added for it."]}}